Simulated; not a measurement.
{"formula": "BaSrF2", "space_group": "R-3m", "property": "orbital make-up of the electronic states", "method": {"name": "r²SCAN, with Löwdin's projections of the states", "program": "our DFT code", "known_error": "In our tests on 61 crystals, our DFT code and VASP agreed within 0.05 eV on a centre and 1 point on a share nine times in ten, but another choice of orbitals often changes a share by 10 to 60% of itself, and typically moves a centre by 0.1 eV, or by 0.3 for an early metal's d and 0.7 for a metal's p."}, "notes": ["Our DFT code projects the states on free atoms' orbitals, made orthogonal by Löwdin's method, and our own script averages over energy, so counts and shares are approximate.", "A shell's centre is the mean energy of the middle 80% of its filled states, over all its element's atoms, and its marks are the means around their 10% and 90% points. Its count includes its share of the bonds, so a formally empty shell has one too.", "What a shell has below the lowest energy that is counted, as in the 2s bands of N, O and F, is left out, so its count can be short.", "Energies are from the Fermi level, and states are counted down to −12 eV, or −17 for Ba 5p. A shell may have gaps between its marks, so its centre is a mean and needn't be a level. Weight in a distant band can pull a mark far out, and the centre too.", "Densities of states are of both spins, and are converged to about 5%, except beside narrow peaks and in dips. Those at the Fermi level are averaged over about 0.1 eV, so beside a steep edge they take in its tail.", "The rest of the states lies in shells that aren't named, such as most elements' outer s, or in no orbital, as between the atoms. Most metals' empty p shells aren't projected on, so their neighbours' counts and shares take in part of that weight.", "The empty d shells of Ba and Sr are projected on for the shares, and not for the counts.", "The d shells of Ba and Sr are wide enough to take in part of the neighbours' states, so their weight at the Fermi level can be too high.", "These states are calculated without spin–orbit coupling, which would split Ba 5p."], "structure": {"cell": {"a": 4.45, "c": 19.871}, "sites": [["Ba", "3a", 0, 0, 0], ["Sr", "3b", 0, 0, 0.5], ["F", "6c", 0, 0, 0.3776]], "relaxed_in": "r²SCAN", "starting_structure": "a calculated one from the Alexandria database"}, "values": {"filled_shells": {"Ba 5p": {"electrons_per_atom": 6.0, "centre_eV": -14.74, "lower_mark_eV": -14.9, "upper_mark_eV": -14.2}, "F 2p": {"electrons_per_atom": 5.7, "centre_eV": -7.2, "lower_mark_eV": -7.7, "upper_mark_eV": -6.8}}, "states_at_the_fermi_level_per_eV_per_atom": 0.21, "mean_states_per_eV_per_atom_in_ranges_from_the_fermi_level": {"−1.5 to 0 eV": 0.25, "−0.3 to 0 eV": 0.29, "0 to 0.3 eV": 0.26, "0 to 1.5 eV": 0.53}, "shares_at_the_fermi_level_percent": {"Sr 4d": 45, "Ba 5d": 35, "F 2p": 2, "the rest": 19}, "states_at_the_fermi_level_per_eV_per_atom_of_its_element": {"Ba 5d": 0.3, "Sr 4d": 0.38, "F 2p": 0.007}}, "ground_state": {"method": "r²SCAN", "program": "our DFT code", "energy_above_hull_meV_per_atom": 79, "magnetic_order": "none"}, "notes_on_the_results": {"notes": ["Within 1.5 eV of the Fermi level the density of states, per eV and atom and averaged over about 0.1 eV, is highest (0.74) at +0.50 eV. Within 1.5 eV of the Fermi level it is lowest (0.17) at the lower end of that range."]}, "run_times": {"this_property": ["Our DFT code, r²SCAN single point with density of states, 2 runs (4 atoms, 9×9×9 k-mesh, 17×17×17 k-mesh for the density of states): 10 to 11 s each on 16 vCPUs (AMD EPYC).", "Of these, the runs added for the analysis of the shells (methods run: r²SCAN) used 2.7 vCPU-minutes.", "Of these, the runs added for the analysis of the Fermi level (methods run: r²SCAN) used 2.9 vCPU-minutes.", "A calculation may also rest on runs that weren't added for it."]}}